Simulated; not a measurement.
{"formula": "K2MgB4N4H20", "space_group": "I4_1/a", "property": "Bader charges", "method": {"name": "r²SCAN, with Bader's analysis of the density", "program": "our DFT code", "known_error": "In our tests on over 100 crystals, our DFT code's and VASP's mean charges of an element differed by 0.01 e in the median, and by about 0.3 e at most, in perchlorates, where our DFT code's match a calculation with all the electrons."}, "notes": ["Sites are numbered by element in the order of the structure's list, and are given only where an element's atoms differ by 0.05 e or more.", "A Bader charge is not an oxidation state: in a salt it's usually smaller, and in an alloy it also counts how the atoms share the space.", "Our own script averages the atoms' charges, and gives any maximum of the density on a bond between two like atoms of a non-metal or metalloid to those atoms.", "The remaining notes are on the crystal's structure and ground state.", "The gap in r²SCAN is typically 20 to 30% too narrow, by our tests."], "structure": {"origin_choice": 2, "cell": {"a": 9.523, "c": 13.433}, "sites": [["K", "8c", 0, 0, 0], ["Mg", "4b", 0, 0.25, 0.625], ["B", "16f", 0.0217, -0.0092, 0.7545], ["N", "16f", 0.1114, 0.1211, 0.7217], ["H", "16f", -0.0072, 0.0906, 0.316], ["H", "16f", 0.076, 0.4257, 0.1765], ["H", "16f", 0.0717, 0.3872, 0.4669], ["H", "16f", 0.095, 0.4704, 0.7822], ["H", "16f", 0.1596, 0.4557, 0.5564]], "relaxed_in": "r²SCAN", "starting_structure": "a measured one from the Crystallography Open Database"}, "values": {"mean_charges_e": {"K": 0.87, "Mg": 1.72, "B": 1.94, "N": -1.54, "H": -0.25}, "charges_of_unlike_sites_e": {"H1": -0.67, "H2": -0.68, "H3": 0.37, "H4": -0.67, "H5": 0.37}, "mean_basin_volumes_Å3": {"K": 21.5, "Mg": 5.6, "B": 3.1, "N": 17.0, "H": 8.8}}, "ground_state": {"method": "r²SCAN", "program": "our DFT code", "energy_above_hull_meV_per_atom": 34, "magnetic_order": "none"}, "run_times": {"this_property": ["Our DFT code, r²SCAN single point with Bader charges (62 atoms, 4×4×4 k-mesh): 18 s on 16 vCPUs (AMD EPYC)."]}}